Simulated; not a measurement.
{"formula": "V2WO8", "space_group": "Cm", "property": "point defect", "of": {"defect": "Si on V's site", "site": ["V", "2a", 0.3792, 0, 0.2066]}, "method": {"name": "HSE06 supercell at one k-point, with the atoms held where r²SCAN left them after a search in PBEsol, and corrected for its size", "program": "VASP 6.6.1, with our DFT code for the band gap and the permittivities, and pydefect 0.10.1 for the correction"}, "notes": ["Only the nearest neighbours are listed, so longer bonds may be left out.", "In such a compound of V and W, HSE06's gap may be too wide as well as too narrow, and the levels' depths err with it.", "The remaining notes are on the crystal's structure and ground state.", "The gap in r²SCAN is typically 20 to 30% too narrow, by our tests."], "caution": "Some of these results are doubtful; see the notes after them.", "values": {"host_band_gap_eV": 2.67, "stable_charges": [2, -1], "further_charges_may_be_stable": true, "transition_levels": [{"charges": "+2/-1", "above_valence_band_eV": 1.7, "below_conduction_band_eV": 0.96}]}, "structure": {"cell": {"a": 18.967, "b": 3.665, "c": 4.107, "beta": 90.12}, "sites": [["V", "2a", 0, 0, 0], ["V", "2a", 0.3792, 0, 0.2066], ["W", "2a", 0.1899, 0, 0.0252], ["O", "2a", 0.0007, 0, 0.6158], ["O", "2a", 0.0908, 0, 0.0978], ["O", "2a", 0.1898, 0, 0.6052], ["O", "2a", 0.2884, 0, 0.1023], ["O", "2a", 0.3777, 0, 0.5907], ["O", "2a", 0.4806, 0, 0.0955], ["O", "2a", 0.6894, 0, 0.1147], ["O", "2a", 0.8981, 0, 0.112]], "relaxed_in": "r²SCAN", "starting_structure": "a calculated one from the Alexandria database"}, "ground_state": {"method": "r²SCAN", "program": "our DFT code", "energy_above_hull_meV_per_atom": 25, "magnetic_order": "none"}, "notes_on_the_results": {"notes": ["Charges from +3 to −1 were calculated, in a supercell of 99 atoms whose images lie 11.0 Å apart. There, at one mean-value k-point, away from Γ, VASP relaxed 19 defect structures with PBEsol, and then, with r²SCAN, the best at each charge that the defect held. A relaxation stops, often at its first step in the second functional, once it is predicted to gain under 4 meV more in the first or 8 meV in the second, and that gain is counted. One that runs out of steps may have up to 50 meV left. The size correction (after Kumagai and Oba) uses a static permittivity of 6 to 127 by axis. Of two sites it is on the one that is lowest at a charge of −1, by 0.00 eV in PBEsol. Its other charges were started only there, and on another site its levels may differ.", "VASP then ran HSE06 on five of the defect's structures and on the perfect cell, with the atoms held. Those are the states that were stable in r²SCAN or might become so, and the hybrid hasn't tested any other charge. The valence-band top is the perfect cell's highest level, moved by r²SCAN's step from its k-point to the true top, and the gap of 2.7 eV is HSE06's by our DFT code. These values leave out spin–orbit coupling, which hardly changes the ground state's gap.", "As the Fermi level rises through the gap, the defect's charge goes from +2 to −1. (+2/−1) lies 1.70 eV above the valence-band top and 0.96 eV below the conduction-band bottom. It takes more than one electron at once, but there the charge +1 lies 0.03 eV higher and 0 lies 0.01 eV higher, so near that a negative U isn't shown.", "Counting from the valence-band top, the study from r²SCAN's energies, in the same gap, has (+3/+2) at 0.25 eV; (+2/0) at 1.54 eV; (0/−1) at 1.57 eV.", "At a charge of −1, it has 5 O at 1.60 to 1.85 Å, where V had 4 O at 1.58 to 1.91 Å. At a charge of +2, with one unpaired electron and 91% of the atoms' spin on two O, it has 6 O at 1.68 to 1.88 Å, where V had 4 O at 1.58 to 1.91 Å, and lies 0.8 Å off the site, and one O atom has moved 1.1 Å off its site, and two O have formed a bond of 1.37 Å.", "At a charge of 0, HSE06 leaves a force of 1.5 eV/Å, net of any in the perfect cell, on an atom of a localised state that misses being stable by 0.01 eV, so that state might gain up to some tenths of an eV by relaxing."], "on_the_method": {"known_error": "Only two deep acceptors' levels were checked, which were 0.06 and 0.13 eV deeper than measured."}}, "run_times": {"this_property": ["Our DFT code, r²SCAN single point (11 atoms, 60 k-points): 7 s on 4 vCPUs (AMD EPYC).", "Our DFT code, HSE06 single point with band energies (11 atoms, 64 k-points, bands at 5 k-points): 89 s on 16 vCPUs (AMD EPYC).", "Our DFT code, r²SCAN single point with band energies (11 atoms, 189 k-points, bands at 4 k-points): 16 s on 4 vCPUs (AMD EPYC).", "Our DFT code, r²SCAN DFPT Γ-point phonons, permittivity and Born charges with their ground state (11 atoms, 100 k-points, further k-points of its own for the field's response): 35 s on 16 vCPUs (AMD EPYC).", "Our DFT code, r²SCAN DFPT Γ-point phonons with their ground state (11 atoms, 432 k-points): 59 s on 16 vCPUs (AMD EPYC).", "pydefect, finite-size charge corrections, 25 runs: 2 to 5 s each on 4 vCPUs, summing to 67 s.", "Its runs, timed or not, include those on the perfect crystal, and the semilocal search for the defect's structures."]}}